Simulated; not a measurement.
{"formula": "C7H12AlBCl6N2", "space_group": "P2_1", "property": "refractive index and optical absorption", "method": {"name": "r²SCAN+rVV10 by independent particles, moved to HSE06's gap, without excitons, local fields, phonons or spin–orbit coupling", "program": "dft", "known_error": "In our tests on three crystals of molecules or rare-gas atoms the refractive index was 6 to 9% too high, partly because their relaxed cells are denser than the measured ones."}, "notes": ["The onsets rest on HSE06's gap, which is too narrow in such crystals, and leave out excitons, which lower a real edge and so take back much of that error, or reverse it. In our two tests, that gap lay 0.3 and 0.4 eV above the measured edge of absorption.", "Coordinates of k are in the reciprocal axes of the conventional cell.", "The remaining notes are on the crystal's structure and ground state.", "In a crystal of molecules, the gap in r²SCAN+rVV10 was typically 35 to 45% narrower than by G₀W₀ in our tests."], "structure": {"cell": {"a": 8.252, "b": 10.398, "c": 8.865, "beta": 94.61}, "sites": [["N", "2a", 0.0807, 0, 0.2503], ["N", "2a", 0.2461, 0.9935, 0.0724], ["H", "2a", 0.0159, 0.5173, 0.5419], ["H", "2a", 0.0983, 0.6253, 0.6817], ["H", "2a", 0.1178, 0.8123, 0.4748], ["H", "2a", 0.1551, 0.4598, 0.6897], ["H", "2a", 0.2415, 0.9418, 0.5452], ["H", "2a", 0.2376, -0.0067, 0.8354], ["H", "2a", 0.331, 0.8055, 0.4674], ["H", "2a", 0.3642, 0.1133, 0.9264], ["H", "2a", 0.4261, 0.9495, 0.93], ["H", "2a", 0.4254, 0.4358, 0.7973], ["H", "2a", 0.4967, 0.7979, 0.2874], ["H", "2a", 0.4913, 0.8091, 0.0883], ["Al", "2a", 0.2795, 0.3408, 0.3458], ["B", "2a", 0.0215, 0.6188, 0.9977], ["C", "2a", 0.0567, 0.5274, 0.6609], ["C", "2a", 0.0996, 0.0401, 0.1068], ["C", "2a", 0.2118, 0.9289, 0.3046], ["C", "2a", 0.2259, 0.869, 0.4563], ["C", "2a", 0.3169, 0.9248, 0.1914], ["C", "2a", 0.3232, 0.0141, 0.9319], ["C", "2a", 0.4782, 0.8633, 0.1919], ["Cl", "2a", 0.0443, 0.2095, 0.8534], ["Cl", "2a", 0.0473, 0.3646, 0.2178], ["Cl", "2a", 0.2301, 0.618, 0.9738], ["Cl", "2a", 0.2354, 0.2203, 0.5345], ["Cl", "2a", 0.3742, 0.5233, 0.4191], ["Cl", "2a", 0.4487, 0.2449, 0.2128]], "relaxed_in": "r²SCAN+rVV10", "starting_structure": "a measured one from the Crystallography Open Database"}, "values": {"refractive_index_at_long_wavelengths": 1.69, "electronic_permittivity": 2.87, "refractive_index_at_589_nm": 1.74, "refractive_index_at_589_nm_by_polarisation": {"along b": 1.68, "at 31° from c": 1.74, "at 36° from a": 1.78}, "birefringence_at_long_wavelengths": 0.076, "birefringence_at_589_nm": 0.096, "abbe_number": 20, "onset_of_direct_absorption_at_1_per_μm_eV": 3.9, "onset_above_band_gap_eV": 0.01, "onset_of_direct_absorption_at_10_per_μm_eV": 3.9, "direct_absorption_at_589_nm_per_μm": 0, "efficiency_of_an_ideal_solar_cell_0.5_μm_thick_by_direct_absorption_percent": 0.1}, "ground_state": {"method": "r²SCAN+rVV10", "program": "dft", "energy_above_hull_meV_per_atom": 128, "magnetic_order": "none"}, "notes_on_the_results": {"notes": ["Every transition is moved up by 0.69 eV, which makes the least direct gap 3.90 eV, as in HSE06. That is also its band gap, to within 0.02 eV.", "The transition across r²SCAN+rVV10's least direct gap, at the zone-boundary point k = (0.5, 0, −0.5), is allowed: its Kane energy 2|p|²/m is 1.20 eV, as a mean over polarisations. That is summed over the 2 transitions within about 0.03 eV of the lowest.", "The polarisations' onsets lie close together: their spread, from where one reaches 1 per μm to where all do, is 0.05 eV.", "Up to 11 eV, the mean ε₂, smoothed by 0.1 eV, has 6 peaks, of which the lowest in energy and the most prominent are 4.3 at 4.0 eV, 0.78 at 5.4 eV, 1.9 at 6.8 eV and 2.6 at 8.7 eV."]}, "run_times": {"this_property": ["HSE06 single point with band energies (58 atoms, 8 k-points, bands at 4 k-points): 20 s on 32 vCPUs (AMD EPYC).", "r²SCAN+rVV10 single point with independent-particle optics (58 atoms, 24 k-points, 12-point k-mesh for the optics, 263 bands, k·p interpolation between the k-points): 64 s on 16 vCPUs (Intel Xeon).", "r²SCAN+rVV10 single point with independent-particle optics (58 atoms, 24 k-points, 1 k-point for the optics, 88 empty bands): 41 s on 16 vCPUs (Intel Xeon).", "Together these used 39 vCPU-minutes."]}}